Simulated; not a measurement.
{"formula": "CsBaHgF6", "space_group": "Imma", "property": "magnetic ordering temperature, exchange couplings and magnons", "method": {"name": "r²SCAN linear response, with a classical Monte Carlo", "program": "The DFT code and UppASD 6.0.2", "known_error": "Our tests had too few crystals with such spins to give its error."}, "notes": ["These values belong to the calculated collinear order, which may well not be the real one, and another order would have others.", "The spins are turned slightly, with all the electrons free to relax, and the energy is mapped on E = −Σ J e·e over pairs of unit vectors, so a positive J favours parallel spins.", "The response is on a k-mesh of 64 points, with 192 empty bands and a smearing of 0.05 eV.", "The Curie–Weiss temperature is much rougher than an ordering temperature, and can have the wrong sign where couplings compete.", "An element's sites are numbered as they come in the structure.", "The values leave out spin–orbit coupling.", "The remaining notes are on the crystal's structure and ground state.", "r²SCAN can choose the wrong magnetic order, or give one to a crystal that really has none."], "caution": "Some of these results are doubtful; see the notes after them.", "structure": {"cell": {"a": 8.315, "b": 8.453, "c": 10.872}, "sites": [["Cs", "4e", 0, 0.25, 0.655], ["Ba", "4c", 0.25, 0.25, 0.25], ["Hg", "4a", 0, 0, 0], ["F", "4e", 0, 0.25, 0.1005], ["F", "4e", 0, 0.25, 0.3849], ["F", "16j", 0.1759, 0.0381, 0.8666]], "relaxed_in": "r²SCAN", "starting_structure": "a calculated one from the Alexandria database"}, "values": {"neel_temperature_K": null}, "ground_state": {"method": "r²SCAN", "program": "dft", "energy_above_hull_meV_per_atom": 29, "magnetic_order": "antiferromagnetic"}, "notes_on_the_results": {"notes": ["None of the figures below is given as a value, since its spins lie on molecules or small clusters, whose atoms turn together, and the model takes each atom for a spin of its own.", "In this calculation it is an insulator. Its spins are Hg 0.48 and F3 0.12 μB, with what they induce around them.", "The chief couplings in meV, each with the first atom's number of such neighbours and how their spins lie: Hg–F3 +82.3 (4 at 2.08 Å, parallel); F3–F3 +1.4 (1 at 2.82 Å, opposed), +13.3 (1 at 2.93 Å, parallel), +13.6 (1 at 2.97 Å, parallel), −0.08 (1 at 3.58 Å, opposed), +7.1 (1 at 4.17 Å, parallel).", "All of one atom's couplings add up to: Hg +337, F3 +117 meV. In such a sum each counts as positive where it favours this order. The model fades them out between 7 and 14 Å, and each sum is of the faded ones, though the chief couplings are given whole. In the model, parallel spins lie 1.7 meV per spin above this order, with the structure held.", "In the model this order is stable against every small turn, so no spiral, canting or other order lies lower.", "In a classical Monte Carlo (UppASD) it is disordered even at a twenty-fifth of the 719 K of mean field, so no ordering temperature or magnons are given. Its couplings of over a twentieth of the strongest join the spins only into small groups. The Curie–Weiss temperature is +518 K for these classical spins.", "With the same couplings, quantum spins that all had one S would have mean-field and Curie–Weiss temperatures (S + 1)/S times as large as these classical ones. But the model's moments differ in size, and if the real spins do too, no such factor holds.", "The remaining notes are on the crystal's structure and ground state.", "At its size, the gap in r²SCAN is typically 20 to 40% too narrow, by our tests, and can be under half the real one."]}, "run_times": {"this_property": ["r²SCAN single point (18 atoms, 48 k-points, spin-polarised, light settings): 12 s on 16 vCPUs (Intel Xeon).", "r²SCAN single point with exchange couplings (18 atoms, 4×4×4 k-mesh, spin-polarised): 15 min on 16 vCPUs (Intel Xeon).", "UppASD, classical Heisenberg Monte Carlo temperature scan with the model's ground state and spin waves (10 spins and 1,442 couplings per cell, supercells of some thousands of spins): 6 s on 16 vCPUs (Intel Xeon).", "Together these used 4.0 vCPU-hours."]}}